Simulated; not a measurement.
{"formula": "Y6IrSi2", "space_group": "P-62m", "property": "magnetic ordering temperature, exchange couplings and magnons", "method": {"name": "r²SCAN linear response, with a classical Monte Carlo", "program": "The DFT code and UppASD 6.0.2"}, "notes": ["The spins are turned slightly, with all the electrons free to relax, and the energy is mapped on E = −Σ J e·e over pairs of unit vectors, so a positive J favours parallel spins.", "The Curie–Weiss temperature is much rougher than an ordering temperature, and can have the wrong sign where couplings compete.", "A coupling's neighbours are the number of such pairs that an atom of its first site has, on average.", "An element's sites are numbered as they come in the structure.", "The values leave out spin–orbit coupling.", "The remaining notes are on the crystal's structure and ground state.", "r²SCAN can give a metal moments that are too large, or that the real one lacks, and can choose the wrong order."], "caution": "Some of these results are doubtful; see the notes after them.", "structure": {"cell": {"a": 7.817, "c": 4.274}, "sites": [["Y", "3f", 0.4049, 0, 0], ["Y", "3g", 0.7461, 0, 0.5], ["Ir", "1a", 0, 0, 0], ["Si", "2d", "1/3", "2/3", 0.5]], "relaxed_in": "r²SCAN", "starting_structure": "a calculated one from the Open Quantum Materials Database"}, "values": {"curie_temperature_K": 125, "mean_field_temperature_K": 159, "curie_weiss_temperature_K": 159, "model_keeps_the_order": true, "magnon_bandwidth_meV": 248, "mean_spins_with_what_they_induce_μB": {"Y1": 0.51}, "chief_couplings": [{"pair": "Y1–Y1", "distance_Å": 4.11, "neighbours": 4, "J_meV": 4.39}, {"pair": "Y1–Y1", "distance_Å": 4.27, "neighbours": 2, "J_meV": 6.36}, {"pair": "Y1–Y1", "distance_Å": 5.48, "neighbours": 2, "J_meV": -3.44}, {"pair": "Y1–Y1", "distance_Å": 5.93, "neighbours": 8, "J_meV": 1.22}, {"pair": "Y1–Y1", "distance_Å": 6.95, "neighbours": 4, "J_meV": -0.39}, {"pair": "Y1–Y1", "distance_Å": 7.82, "neighbours": 2, "J_meV": -1.78}, {"pair": "Y1–Y1", "distance_Å": 7.82, "neighbours": 4, "J_meV": -0.11}, {"pair": "Y1–Y1", "distance_Å": 8.06, "neighbours": 2, "J_meV": 0.74}]}, "ground_state": {"method": "r²SCAN", "program": "dft", "energy_above_hull_meV_per_atom": 64, "magnetic_order": "ferromagnetic"}, "notes_on_the_results": {"notes": ["No d or f shell in it has a moment of over 0.25 μB, so the model takes the atoms with the largest moments for its spins. Such moments needn't act as rigid spins, so its temperatures may be far off.", "In this calculation it is a metal. The moment on Y2 (0.19 μB) counts as induced, and not as a spin. Induced moments are by Hirshfeld's partitioning.", "All of one atom's couplings add up to: Y1 +41.0 meV. The model fades them out between 12 and 24 Å, and each sum is of the faded ones, though the chief couplings are given whole. Couplings that aren't listed change these sums markedly.", "In the model this order is stable against every small turn, so no spiral, canting or other order lies lower.", "Moments this small change their size as they turn, which the model leaves out, so the temperatures may be wrong by a factor of two or more.", "The magnons are from linear spin-wave theory without anisotropy, and the stiffness D of ħω = Dq² is 1180 meV Å², the geometric mean of three principal values that run from 1100 to 1500. That is an exchange stiffness A of 3.2 pJ/m. But the long waves depend too much on distant couplings for that to be given as a value. The higher magnons would be broadened by the electrons' spin flips. The model holds these small moments at a fixed size, so its magnons may be far off.", "The response is on a k-mesh of 588 points, with a smearing of 0.1 eV.", "A metal's distant couplings converge slowly. In our test on 142 metals of up to 16 atoms, by the force theorem, a k-mesh 1.5 times as fine, with the couplings faded out by 36 Å, changed the mean-field temperature by a median 1%. It changed those stiffnesses and magnon speeds that we would give as values by a median 3%, and one in ten by over 14%, and it reversed the order's stability against small turns in 9 of the metals."]}, "run_times": {"this_property": ["r²SCAN single point (9 atoms, 112 k-points, spin-polarised, light settings): 40 s on 4 vCPUs (Intel Xeon).", "r²SCAN single point with exchange couplings (9 atoms, 588 k-points, spin-polarised): 26 min on 16 vCPUs (Intel Xeon).", "UppASD, classical Heisenberg Monte Carlo temperature scan with the model's ground state and spin waves (3 spins and 1,131 couplings per cell, supercells of some thousands of spins): 5.5 min on 2 vCPUs (AMD EPYC).", "Together these used 7.1 vCPU-hours."]}}